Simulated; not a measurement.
{"formula": "Lu2Pd2O7", "space_group": "Fd-3m", "property": "spin–orbit splittings at the band edges", "method": {"name": "r²SCAN with spin–orbit coupling", "program": "dft", "known_error": "In our tests on 11 semiconductors with no atom heavier than tellurium, r²SCAN's split-off energies were typically 5% under the measured ones (in Carrier and Wei, arXiv:cond-mat/0403409), while its gaps are usually too narrow, and its spin splittings have had only one test against measurement (Sakano et al., arXiv:1205.3005)."}, "notes": ["The bands, and so the gap, were made self-consistent with spin–orbit coupling, with no atom moved.", "The crystal has an inversion, which with time reversal keeps every level twofold, so no band's spins are split.", "r²SCAN puts lutetium's filled 4f level too high, so it may form the valence top here or mix into it, where a real crystal's doesn't.", "The remaining notes are on the crystal's structure and ground state.", "In our tests on compounds of Rh, Ir, Pd, Pt or Au with oxygen or a halogen, the gap in r²SCAN was typically 30 to 50% narrower than HSE06's, which may itself be too wide."], "values": {"r²SCAN_gap_without_the_coupling_eV": 1.45, "r²SCAN_gap_with_the_coupling_eV": 1.43, "valence_top_at": "X", "conduction_bottom_at": "Γ", "valence_spin_splitting_meV": 0, "valence_spin_splitting_coefficient_α_eV_Å": 0, "conduction_spin_splitting_meV": 0, "conduction_spin_splitting_coefficient_α_eV_Å": 0}, "structure": {"origin_choice": 2, "cell": {"a": 10.034}, "sites": [["Lu", "16c", 0, 0, 0], ["Pd", "16d", 0.5, 0.5, 0.5], ["O", "8a", 0.125, 0.125, 0.125], ["O", "48f", 0.409, 0.125, 0.125]], "relaxed_in": "r²SCAN", "starting_structure": "a guess, made by putting other elements into another crystal's structure, and relaxing or resizing it with learned potentials"}, "ground_state": {"method": "r²SCAN", "program": "dft", "energy_above_hull_meV_per_atom": 0, "magnetic_order": "none"}, "notes_on_the_results": {"notes": ["Without the coupling, neither edge is a threefold level that lies clear of the other bands, so no split-off energy is given."]}, "run_times": {"this_property": ["r²SCAN+SOC single point with band energies (22 atoms, 4×4×4 k-mesh, with a search for the band edges over many further k-points): 15 s on 16 vCPUs (Intel Xeon)."]}}